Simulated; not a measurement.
{"material": "Al0.75Sc0.25N with Ca on 8.33% of the cation sites and Ti on 8.33% of the cation sites, stress-free", "series": ["Wurtzites with 4 Ca on cation sites and 4 Ti on cation sites, in a cell of 48 formula units, stress-free: the host changes", "Al0.75Sc0.25N with 4 X on cation sites and 4 Ti on cation sites, in a cell of 48 formula units, stress-free: the element X changes", "Al0.75Sc0.25N with n Ca on cation sites and n Ti on cation sites, in a cell of 48 formula units, stress-free: the number n changes", "Al0.75Sc0.25N with 4 Ca on cation sites and 4 X on cation sites, in a cell of 48 formula units, stress-free: the element X changes"], "method": "Plane-wave PAW DFT in our DFT code, with static nuclei, in a neutral periodic cell of 48 formula units, Al28Sc12Ti4Ca4N48. Structures were searched with the learned potential PET-MAD, which also proposed the steps, and relaxed on r²SCAN+rVV10's forces at the k-point (¼, ¼, ¼). Values in r²SCAN, PBEsol and LDA are each relaxed again in that functional, on its own lattice, and HSE06's are single points on the r²SCAN+rVV10 structures. Energies, gaps and charges are taken on four k-points that include Γ, after a search for lower electronic states, which also tries spin in the main method, and in the others if the gap is narrow. A gap is between the last filled and the first empty level there, a defect's included. The smooth cutoff is centred at 570 eV, or 510 eV in HSE06. The cell's size and c/a are free, and it keeps its hexagonal or cubic shape. The cations are in one fixed quasi-random arrangement. VASP 6.6.1 repeated the r²SCAN+rVV10 points at (¼, ¼, ¼) and 600 eV. Coordinations are Hoppe's effective ones, with their weighted bond lengths. The layered structure is the wurtzite's own cell, relaxed with each column's mean buckling held at zero, so it needn't be a minimum. Rock salt and zinc blende have a quasi-random arrangement of their own. Two cells' levels are lined up by the mean electrostatic potential at their N atoms. There is no vibrational, surface or interface energy.", "known_errors": ["The checks against measurements give mean differences, for r²SCAN+rVV10 unless another method is named. Our marks were set beforehand. A value's is in brackets, and changes between compositions or stresses have to be within 50% of their size, with 80% going the right way.", "The lattice constant a, against AlScN and GaScN films: 0.8% off on 13 values (mark 1%); the changes are 31% off; 9 of 9 go the right way. This met our marks.", "The ratio c/a, against AlScN, AlBN, GaScN and ZnMgO films: 0.9% off on 20 values (mark 1.5%); the changes are 33% off; 12 of 12 go the right way. This met our marks.", "The HSE06 gap, against AlScN, AlBN, AlYN and ZnMgO films: 12% off on 13 values (mark 10%); the changes are 39% off; 7 of 8 go the right way. This missed our marks.", "The dopant's share past which rock salt is lower than wurtzite, against where it first appears in films: 33% off on 4 values (mark 25%). This missed our marks. It's 49% against 35 to 40% in AlScN, 37% against 58% in ZnMgO, and 19% against 30% in AlCrN.", "Other dopants weren't checked, nor the effects of vacancies or strain.", "VASP's r²SCAN+rVV10 differs by 1% on 7 energies (of 339 meV per formula unit on average).", "In undoped crystals, on 33 energies (of 350 meV per formula unit on average), the differences from the RPA are 3% for r²SCAN+rVV10, 5% for r²SCAN, 9% for PBEsol, 6% for LDA and 4% for HSE06.", "A doped cell's stress-free phases are searched twice, the second time harder. So a lower form may remain.", "Another quasi-random arrangement of the dopants changed 36 energies between phases by 5% on average, and 27 meV per formula unit at most."], "energy_over_the_wurtzite_phase_meV_per_formula_unit": {"layered hexagonal (held flat)": {"r²SCAN+rVV10": 81.9, "r²SCAN": 92.6, "PBEsol": 46.5, "LDA": 35.8, "HSE06": 82.6, "r²SCAN+rVV10 in VASP": 80.1, "methods_agree_on_the_sign": "yes"}, "rock salt": {"r²SCAN+rVV10": 109.4, "r²SCAN": 153.9, "PBEsol": 38.6, "LDA": 12.2, "HSE06": 127.3, "r²SCAN+rVV10 in VASP": 106.4, "methods_agree_on_the_sign": "yes"}, "zinc blende": {"r²SCAN+rVV10": 125.7, "r²SCAN": 123.9, "PBEsol": 115.7, "LDA": 120.6, "HSE06": 127.5, "r²SCAN+rVV10 in VASP": 124.9, "methods_agree_on_the_sign": "yes"}}, "lowest_of_these": {"r²SCAN+rVV10": "wurtzite", "r²SCAN": "wurtzite", "PBEsol": "wurtzite", "LDA": "wurtzite", "HSE06": "wurtzite", "r²SCAN+rVV10 in VASP": "wurtzite"}, "changes": {"from": "AlN with Sc on 25% of the cation sites, stress-free", "the layered hexagonal (held flat) phase's energy over the wurtzite phase's, in meV per formula unit": {"r²SCAN+rVV10": -29.7, "r²SCAN": -29.7, "PBEsol": -28.3, "LDA": -30.6, "HSE06": -27.1, "methods_agree_on_the_sign": "yes"}, "the rock salt phase's energy over the wurtzite phase's, in meV per formula unit": {"r²SCAN+rVV10": -48.3, "r²SCAN": -48.5, "PBEsol": -35.9, "LDA": -41.2, "HSE06": -33.0, "methods_agree_on_the_sign": "yes"}, "the zinc blende phase's energy over the wurtzite phase's, in meV per formula unit": {"r²SCAN+rVV10": 25.9, "r²SCAN": 25.0, "PBEsol": 22.3, "LDA": 24.1, "HSE06": 23.8, "methods_agree_on_the_sign": "yes"}, "the wurtzite phase's gap, in eV": {"r²SCAN+rVV10": -2.0, "r²SCAN": -2.04, "PBEsol": -1.76, "LDA": -1.75, "HSE06": -2.01, "methods_agree_on_the_sign": "yes"}, "the wurtzite phase's last filled and first empty levels, in eV": {"HSE06": [0.91, -1.1]}}, "phases": {"wurtzite": {"search": "PET-MAD relaxed 51 starts, of which 51 kept this phase, and r²SCAN+rVV10 refined 2.", "r²SCAN+rVV10": {"a_A": 3.304, "c_A": 5.012, "c_over_a": 1.517, "mean_u": 0.3979, "least_and_most_buckling_of_a_column_A": [0.25, 0.67], "volume_per_cation_site_A3": 23.69, "by_element": {"Al": {"coordination": 3.9, "bond_A": 1.905, "bader_charge_e": 2.49}, "Ti": {"coordination": 3.9, "bond_A": 1.93, "bader_charge_e": 2.03}, "Sc": {"coordination": 4.0, "bond_A": 2.092, "bader_charge_e": 1.89}, "Ca": {"coordination": 4.1, "bond_A": 2.269, "bader_charge_e": 1.43}, "N": {"coordination": 3.6, "bond_A": 1.946, "bader_charge_e": -2.21}}}, "r²SCAN": {"a_A": 3.307, "c_A": 5.03}, "PBEsol": {"a_A": 3.311, "c_A": 4.985}, "LDA": {"a_A": 3.287, "c_A": 4.927}, "gap_eV": {"r²SCAN+rVV10": 1.93, "r²SCAN": 1.93, "PBEsol": 1.67, "LDA": 1.65, "HSE06": 2.8}}, "layered hexagonal (held flat)": {"r²SCAN+rVV10": {"a_A": 3.465, "c_A": 4.329, "c_over_a": 1.249, "mean_u": 0.5, "least_and_most_buckling_of_a_column_A": [0.0, 0.0], "volume_per_cation_site_A3": 22.5, "by_element": {"Al": {"coordination": 4.4, "bond_A": 1.978, "bader_charge_e": 2.5}, "Ti": {"coordination": 4.6, "bond_A": 1.996, "bader_charge_e": 2.06}, "Sc": {"coordination": 4.8, "bond_A": 2.12, "bader_charge_e": 1.88}, "Ca": {"coordination": 4.9, "bond_A": 2.257, "bader_charge_e": 1.39}, "N": {"coordination": 4.4, "bond_A": 2.02, "bader_charge_e": -2.22}}}, "r²SCAN": {"a_A": 3.47, "c_A": 4.336}, "PBEsol": {"a_A": 3.469, "c_A": 4.313}, "LDA": {"a_A": 3.441, "c_A": 4.273}, "gap_eV": {"r²SCAN+rVV10": 1.29, "r²SCAN": 1.31, "PBEsol": 0.96, "LDA": 0.9, "HSE06": 2.13}, "last_filled_and_first_empty_levels'_shifts_from_the_wurtzite_phase_eV": {"HSE06": [0.53, -0.14]}}, "rock salt": {"search": "PET-MAD relaxed 51 starts, of which 51 kept this phase, and r²SCAN+rVV10 refined 3.", "r²SCAN+rVV10": {"a_A": 4.269, "volume_per_cation_site_A3": 19.45, "by_element": {"Al": {"coordination": 5.6, "bond_A": 2.06, "bader_charge_e": 2.52}, "Sc": {"coordination": 5.8, "bond_A": 2.181, "bader_charge_e": 1.89}, "Ca": {"coordination": 5.8, "bond_A": 2.286, "bader_charge_e": 1.38}, "Ti": {"coordination": 5.7, "bond_A": 2.076, "bader_charge_e": 2.08}, "N": {"coordination": 5.5, "bond_A": 2.097, "bader_charge_e": -2.23}}}, "r²SCAN": {"a_A": 4.278}, "PBEsol": {"a_A": 4.263}, "LDA": {"a_A": 4.226}, "gap_eV": {"r²SCAN+rVV10": 0.45, "r²SCAN": 0.5, "PBEsol": 0.18, "LDA": 0.12, "HSE06": 1.24}, "last_filled_and_first_empty_levels'_shifts_from_the_wurtzite_phase_eV": {"HSE06": [0.87, -0.68]}}, "zinc blende": {"search": "PET-MAD relaxed 51 starts, of which 51 kept this phase, and r²SCAN+rVV10 refined 2.", "r²SCAN+rVV10": {"a_A": 4.578, "volume_per_cation_site_A3": 23.99, "by_element": {"Al": {"coordination": 4.0, "bond_A": 1.917, "bader_charge_e": 2.48}, "Sc": {"coordination": 3.9, "bond_A": 2.066, "bader_charge_e": 1.85}, "Ca": {"coordination": 4.0, "bond_A": 2.267, "bader_charge_e": 1.42}, "Ti": {"coordination": 3.9, "bond_A": 1.927, "bader_charge_e": 2.01}, "N": {"coordination": 3.7, "bond_A": 1.955, "bader_charge_e": -2.19}}}, "r²SCAN": {"a_A": 4.585}, "PBEsol": {"a_A": 4.578}, "LDA": {"a_A": 4.539}, "gap_eV": {"r²SCAN+rVV10": 2.16, "r²SCAN": 2.18, "PBEsol": 1.8, "LDA": 1.79, "HSE06": 2.91}, "last_filled_and_first_empty_levels'_shifts_from_the_wurtzite_phase_eV": {"HSE06": [-0.12, -0.01]}}}, "r²SCAN+rVV10_structure_of_the_wurtzite_phase": {"cell_A": [[9.912, 0.0, 0.0], [0.0, 11.446, 0.0], [0.0, 0.0, 10.024]], "fractional_positions": {"Al": "0.0040 0.0035 0.0034; 0.1631 0.2457 0.0051; 0.9991 0.1615 0.2480; 0.1609 0.4040 0.2450; 0.9982 0.0014 0.5007; 0.9945 0.1602 0.7552; 0.0016 0.4900 0.9986; 0.1588 0.9226 0.2584; 0.0026 0.4991 0.5081; 0.1623 0.7507 0.5144; 0.9936 0.6689 0.7600; 0.1604 0.9216 0.7484; 0.3343 0.1719 0.2606; 0.5009 0.4106 0.2643; 0.5121 0.2539 0.4996; 0.3328 0.4967 0.0112; 0.4968 0.7542 0.9988; 0.5041 0.9200 0.2524; 0.5020 0.7493 0.5061; 0.5000 0.9178 0.7583; 0.8441 0.2425 0.0005; 0.6678 0.1683 0.2506; 0.8334 0.2496 0.5039; 0.6743 0.1626 0.7598; 0.8337 0.7590 0.0055; 0.8343 0.9292 0.2478; 0.6678 0.5000 0.5046; 0.8418 0.9201 0.7618", "Ti": "0.1582 0.2488 0.4953; 0.1613 0.4133 0.7563; 0.8418 0.4084 0.7390; 0.6753 0.6805 0.7514", "Sc": "0.1638 0.7547 0.9824; 0.3228 0.0000 0.0123; 0.4962 0.2512 0.0015; 0.3324 0.9902 0.4801; 0.3327 0.1598 0.7362; 0.4972 0.4119 0.7362; 0.3332 0.6804 0.2491; 0.3209 0.5014 0.4796; 0.3341 0.6688 0.7391; 0.6698 0.9972 0.9870; 0.8321 0.4033 0.2613; 0.6595 0.6693 0.2499", "Ca": "0.0060 0.6634 0.2364; 0.6669 0.0088 0.5034; 0.6730 0.4998 0.9868; 0.8432 0.7538 0.4855", "N": "0.0059 0.0055 0.1913; 0.1674 0.2423 0.1988; 0.9972 0.1674 0.4420; 0.1441 0.4037 0.4384; 0.9990 0.0041 0.6924; 0.1455 0.2520 0.6898; 0.0041 0.1648 0.9442; 0.1694 0.4136 0.9488; 0.0047 0.4708 0.1812; 0.1820 0.7781 0.1815; 0.0338 0.6474 0.4618; 0.1488 0.9082 0.4488; 0.0048 0.5040 0.7025; 0.1514 0.7569 0.7135; 0.9823 0.6529 0.9529; 0.1541 0.9291 0.9332; 0.3310 0.0085 0.2296; 0.4961 0.2500 0.2116; 0.3359 0.1829 0.4577; 0.5068 0.4152 0.4640; 0.3332 0.9841 0.6948; 0.5184 0.2356 0.6905; 0.3185 0.1703 0.9430; 0.4742 0.4156 0.9367; 0.3290 0.4866 0.2134; 0.4982 0.7662 0.1842; 0.3319 0.6813 0.4745; 0.4962 0.8962 0.4349; 0.3116 0.4907 0.6893; 0.5138 0.7610 0.6967; 0.3445 0.6557 0.9533; 0.4863 0.9098 0.9439; 0.6611 0.0079 0.2023; 0.8369 0.2326 0.1883; 0.6734 0.1980 0.4334; 0.8378 0.4180 0.4785; 0.6708 0.9976 0.7388; 0.8353 0.2379 0.6930; 0.6806 0.1781 0.9447; 0.8633 0.3953 0.9238; 0.6574 0.4885 0.2138; 0.8202 0.7712 0.1930; 0.6448 0.6537 0.4576; 0.8525 0.9377 0.4279; 0.6811 0.5061 0.7097; 0.8397 0.7580 0.7163; 0.6667 0.6964 0.9397; 0.8553 0.9157 0.9489"}}, "run_times": ["one phase's search with PET-MAD, and its r²SCAN+rVV10 relaxations in our DFT code, 6 runs (96 atoms): 116 to 241 s each on 8 vCPUs (AMD EPYC 9755, Intel Xeon).", "one route's r²SCAN+rVV10 relaxations and elastic bands in our DFT code, with starts and steps from PET-MAD (96 atoms): 823 s on 8 vCPUs (AMD EPYC 9755).", "r²SCAN+rVV10 single points in our DFT code, with a search for lower electronic states and Bader charges (96 atoms): 844 s on 8 vCPUs (AMD EPYC 9755).", "the phases, bands and saddle relaxed again in r²SCAN, in our DFT code, with steps from PET-MAD (96 atoms): 665 s on 8 vCPUs (AMD EPYC 9755).", "r²SCAN single points in our DFT code, with a search for lower electronic states (96 atoms): 717 s on 8 vCPUs (AMD EPYC 9755).", "the phases, bands and saddle relaxed again in PBEsol, in our DFT code, with steps from PET-MAD (96 atoms): 663 s on 8 vCPUs (AMD EPYC 9755).", "PBEsol single points in our DFT code, with a search for lower electronic states (96 atoms): 200 s on 8 vCPUs (AMD EPYC 9755).", "the phases, bands and saddle relaxed again in LDA, in our DFT code, with steps from PET-MAD (96 atoms): 737 s on 8 vCPUs (AMD EPYC 9755).", "LDA single points in our DFT code, with a search for lower electronic states (96 atoms): 143 s on 8 vCPUs (AMD EPYC 9755).", "HSE06 single points in our DFT code, with a search for lower electronic states (96 atoms): 76 s on one H100."]}